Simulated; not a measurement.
{"formula": "PuPt4Au", "space_group": "F-43m", "property": "electric field gradients and quadrupole couplings", "method": {"name": "r²SCAN", "program": "dft", "known_error": "These runs use the DFT code's usual PAW data, as the ground state did."}, "notes": ["The gradients are for atoms at rest. Vzz is the tensor's principal value of largest size. A coupling is the size of eQVzz/h, for the isotope's tabulated quadrupole moment Q (Stone, IAEA, INDC(NDS)-0833, 2021).", "Spin–orbit coupling is left out, which can move the gradients at and beside Pu, Pt and Au. In our tests it moved some heavy elements' by next to nothing, and Bi's in Bi₂Se₃ by over half.", "We haven't compared a gradient at Pt with measurement, so the known error doesn't cover it.", "The gradients are those of the magnetic state, whose order, uneven filling of the orbitals or slight distortion can give a site a gradient or an asymmetry that the structure's symmetry forbids. Where it makes a site's atoms differ, the largest is given. An NQR line leaves out the hyperfine field of that order, which would split it.", "The remaining notes are on the crystal's structure and ground state.", "A partly filled 5f shell has several states in r²SCAN, and a calculation can end in one that is up to 0.1 eV per atom above the lowest, with another gap and another ranking of the magnetic orders. In our tests, r²SCAN's volumes for metals with moments on plutonium ran from 6% too small to 10% too large.", "The ground state's moments on plutonium are the spins alone, without the orbital moments that spin–orbit coupling brings. The real moments on plutonium, and their order, may be quite different, and in many such metals they vanish.", "DFT can miss strong correlation in the 5f bands of plutonium, so the real states at the Fermi level may be quite different.", "r²SCAN can give a metal moments that are too large, or that the real one lacks, and can choose the wrong order."], "caution": "Some of these results are doubtful; see the notes after them.", "values": {"sites": {"Pu": {"Vzz_1e21_V_per_m2": null}, "Pt": {"Vzz_1e21_V_per_m2": -22.5, "asymmetry": 0.0, "Vzz_axis": "along ⟨111⟩"}, "Au": {"Vzz_1e21_V_per_m2": -1.38, "asymmetry": 0.0, "isotope": "197Au", "quadrupole_coupling_size_MHz": 18.2, "highest_NQR_line_MHz": 9.1}}}, "structure": {"cell": {"a": 7.545}, "sites": [["Pu", "4a", 0, 0, 0], ["Pt", "16e", 0.6245, 0.6245, 0.6245], ["Au", "4c", 0.25, 0.25, 0.25]], "relaxed_in": "r²SCAN", "starting_structure": "a calculated one from the Alexandria database"}, "ground_state": {"method": "r²SCAN", "program": "dft", "energy_above_hull_meV_per_atom": 0, "magnetic_order": "ferromagnetic", "kind_of_order_is_decided_in_this_method": false}, "notes_on_the_results": {"notes": ["In 10²¹ V/m², Vzz comes out as −3.3 (asymmetry 0.00) at Pu. That isn't given as a value, since the f shell may be partly filled, and this calculation can't be relied on for which of its orbitals are filled.", "Among the atoms of Pt, Vzz lies along 4 different directions.", "By Löwdin's projections in the DFT code, Pt's d orbitals hold 8.93 electrons, and dxy + dx²−y² − (dxz + dyz)/2 − dz² is +0.16, with z along the axis of Vzz. These counts move charge from anions to cations, so they compare only between sites with like neighbours, and to about 0.03 electron. A positive imbalance makes Vzz more positive, but uneven p orbitals, which aren't counted, often outweigh it.", "The gradient at Pt is what is left of large parts that cancel.", "The gradient at Au is less sure than the known error says. Those of linear gold(I) were 11 to 38% too small, and those of square-planar gold(III) up to 1.9 mm/s off, most of all where the measured one is near zero.", "At Au, a coarser mesh of k-points may change the gradient by up to a quarter, or by 0.04 × 10²¹ V/m² where it is small.", "The remaining notes are on the crystal's structure and ground state.", "A distortion to a lower symmetry shifts atoms by up to 0.06 Å, which is averaged out in the structure that is given.", "Spin–orbit coupling takes the ground state's density of states at the Fermi level from 0.78 to 0.52 per eV per atom. So large a change may come from a sharp peak, and is then unreliable."]}, "run_times": {"this_property": ["r²SCAN single point with electric field gradients (12 atoms, 864 k-points, spin-polarised): 92 s on 16 vCPUs (Intel Xeon).", "r²SCAN single point with electric field gradients on a coarser k-mesh as a check (12 atoms, 500 k-points, spin-polarised): 5.1 min on 4 vCPUs (Intel Xeon).", "r²SCAN single point (12 atoms, 500 k-points, spin-polarised): 90 s on 16 vCPUs (Intel Xeon).", "Together these used 69 vCPU-minutes."]}}